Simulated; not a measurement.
{"formula": "YPaN2Se", "space_group": "I4mm", "property": "orbital make-up of the electronic states", "method": {"name": "r²SCAN, with Löwdin's projections of the states", "program": "our DFT code", "known_error": "In our tests on 61 crystals, our DFT code and VASP agreed within 0.05 eV on a centre and 1 point on a share nine times in ten, but another choice of orbitals often changes a share by 10 to 60% of itself, and typically moves a centre by 0.1 eV, or by 0.3 for an early metal's d and 0.7 for a metal's p."}, "notes": ["Our DFT code projects the states on free atoms' orbitals, made orthogonal by Löwdin's method, and our own script averages over energy, so counts and shares are approximate.", "A shell's centre is the mean energy of the middle 80% of its filled states, over all its element's atoms, and its marks are the means around their 10% and 90% points. Its count includes its share of the bonds, so a formally empty shell has one too.", "What a shell has below the lowest energy that is counted, as in the 2s bands of N, O and F, is left out, so its count can be short.", "Energies are from the valence-band top, and states are counted down to −12 eV. A shell may have gaps between its marks, so its centre is a mean and needn't be a level. Weight in a distant band can pull a mark far out, and the centre too.", "In reality the 5f states of Pa are much changed by spin–orbit coupling and by correlation, which are left out, so their figures are only a rough guide.", "The shares of the highest filled and the lowest empty state are means over any states that are degenerate with them. Those within 0.3 eV can differ, since a flatter band nearby can outweigh that state.", "The rest of the states lies in shells that aren't named, such as most elements' outer s, or in no orbital, as between the atoms. Most metals' empty p shells aren't projected on, so their neighbours' counts and shares take in part of that weight.", "The d shells of Y and Pa are wide enough to take in part of the neighbours' states, so their weight in the filled states can be too high.", "These states are calculated without spin–orbit coupling, which would split Se 4p.", "The remaining notes are on the crystal's structure and ground state.", "Few compounds of Pa have been made, so a missing competing phase is likelier than usual.", "The gap in r²SCAN is typically 20 to 30% too narrow, by our tests.", "With spin–orbit coupling a gap in r²SCAN is usually too narrow, so it needn't be nearer the real one than the gap without."], "values": {"filled_shells": {"Y 4d": {"electrons_per_atom": 1.5, "centre_eV": -2.56, "lower_mark_eV": -8.1, "upper_mark_eV": -1.0}, "Pa 6d": {"electrons_per_atom": 2.2, "centre_eV": -3.59, "lower_mark_eV": -10.4, "upper_mark_eV": -1.5}, "Pa 5f": {"electrons_per_atom": 1.6, "centre_eV": -1.62, "lower_mark_eV": -3.7, "upper_mark_eV": -0.6}, "N 2p": {"electrons_per_atom": 3.8, "centre_eV": -2.24, "lower_mark_eV": -3.7, "upper_mark_eV": -0.7}, "Se 4p": {"electrons_per_atom": 4.7, "centre_eV": -1.68, "lower_mark_eV": -3.4, "upper_mark_eV": -0.5}}, "shares_within_0.3_eV_of_the_valence_band_top_percent": {"Se 4p": 42, "N 2p": 39, "Pa 5f": 10, "Y 4d": 6, "Pa 6d": 1, "the rest": 2}, "shares_within_0.3_eV_of_the_conduction_band_bottom_percent": {"Pa 5f": 82, "Pa 6d": 7, "Y 4d": 6, "Se 4p": 1, "N 2p": 1, "the rest": 3}, "shares_of_the_highest_filled_state_percent": {"Se 4p": 58, "N 2p": 24, "Pa 5f": 15, "Y 4d": 1, "the rest": 2}, "shares_of_the_lowest_empty_state_percent": {"Pa 5f": 79, "Pa 6d": 12, "Y 4d": 8, "the rest": 2}}, "structure": {"cell": {"a": 3.889, "c": 12.154}, "sites": [["Y", "2a", 0, 0, 0], ["Pa", "2a", 0, 0, 0.3203], ["N", "4b", 0, 0.5, 0.4003], ["Se", "2a", 0, 0, 0.6567]], "relaxed_in": "r²SCAN", "starting_structure": "a calculated one from the Alexandria database"}, "ground_state": {"method": "r²SCAN", "program": "our DFT code", "energy_above_hull_meV_per_atom": 0, "magnetic_order": "none"}, "run_times": {"this_property": ["Our DFT code, r²SCAN single point with density of states (5 atoms, 7×7×7 k-mesh, 15×15×15 k-mesh for the density of states): 53 s on 4 vCPUs (Intel Xeon)."]}}